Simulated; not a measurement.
{"formula": "Ti3Nb", "space_group": "P6_3/mmc", "property": "electric field gradients and quadrupole couplings", "method": {"name": "r²SCAN", "program": "dft", "known_error": "In our tests on 74 crystals, 83 quadrupole couplings of various elements lay typically 10% from the measured ones, and within 25% four times in five, though small ones can be far off."}, "notes": ["The gradients are for atoms at rest. Vzz is the tensor's principal value of largest size. A coupling is the size of eQVzz/h, for the isotope's tabulated quadrupole moment Q (Stone, IAEA, INDC(NDS)-0833, 2021)."], "caution": "Some of these results are doubtful; see the notes after them.", "structure": {"cell": {"a": 5.835, "c": 4.76}, "sites": [["Ti", "6h", 0.8338, 0.6676, 0.25], ["Nb", "2c", "1/3", "2/3", 0.25]], "relaxed_in": "r²SCAN", "starting_structure": "a calculated one from the Open Quantum Materials Database"}, "values": {"sites": {"Ti": {"Vzz_1e21_V_per_m2": 0.6, "asymmetry": 0.18, "isotope": "49Ti", "quadrupole_coupling_size_MHz": 3.57, "highest_NQR_line_MHz": 0.762}, "Nb": {"Vzz_1e21_V_per_m2": 2.17, "asymmetry": 0.0, "Vzz_axis": "along c", "isotope": "93Nb", "quadrupole_coupling_size_MHz": 16.8, "highest_NQR_line_MHz": 2.8}}}, "ground_state": {"method": "r²SCAN", "program": "dft", "energy_above_hull_meV_per_atom": 94, "magnetic_order": "none"}, "notes_on_the_results": {"notes": ["By Löwdin's projections, Nb's d orbitals hold 4.65 electrons, and dxy + dx²−y² − (dxz + dyz)/2 − dz² is +0.02, with z along the axis of Vzz. These counts move charge from anions to cations, so they compare only between sites with like neighbours, and to about 0.03 electron. A positive imbalance makes Vzz more positive, but uneven p orbitals, which aren't counted, often outweigh it.", "At Ti, a coarser mesh of k-points may change the gradient by up to a quarter, or by 0.04 × 10²¹ V/m² where it is small.", "The remaining notes are on the crystal's structure and ground state.", "Another structure of this formula, one from the Materials Project in space group Amm2, lies 26 meV per atom below the crystal."]}, "run_times": {"this_property": ["r²SCAN single point with electric field gradients (8 atoms, 3,332 k-points): 11 s on 16 vCPUs (Intel Xeon).", "r²SCAN single point with electric field gradients (8 atoms, 1,694 k-points): 35 s on 4 vCPUs (Intel Xeon).", "r²SCAN single point (8 atoms, 891 k-points): 25 s on 4 vCPUs (Intel Xeon).", "Together these used 6.9 vCPU-minutes."]}}